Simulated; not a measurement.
{"formula": "C14H12Cl2Te2", "space_group": "C2/c", "property": "band gap", "method": {"name": "HSE06, without phonons or spin–orbit coupling, but for the values that name the coupling", "program": "dft", "known_error": ""}, "notes": ["The change that spin–orbit coupling makes to the gap is from HSE06 made self-consistent with it.", "Coordinates of k are in the reciprocal axes of the conventional cell."], "values": {"band_gap_eV": 2.91, "gap_type": "indirect", "valence_top_at": "zone-boundary point k = (0.5, 0.5, 0)", "conduction_bottom_at": "zone-boundary point k = (1, 0, 0)", "least_direct_gap_eV": 2.95, "least_direct_gap_at": "zone-boundary point k = (1, 0, 0)", "band_gap_with_spin_orbit_eV": 2.9, "least_direct_gap_with_spin_orbit_eV": 2.94}, "structure": {"cell": {"a": 23.887, "b": 8.037, "c": 7.662, "beta": 97.86}, "sites": [["C", "8f", 0.0672, 0.0376, 0.1937], ["C", "8f", 0.0884, 0.119, 0.7443], ["C", "8f", 0.0973, 0.1804, 0.2493], ["C", "8f", 0.1403, 0.1335, 0.8535], ["C", "8f", 0.1493, 0.1671, 0.3544], ["C", "8f", 0.1645, 0.2961, 0.9186], ["C", "8f", 0.1703, 0.0112, 0.4064], ["H", "8f", 0.0271, 0.0501, 0.1095], ["H", "8f", 0.0801, 0.3015, 0.2084], ["H", "8f", 0.1324, 0.3872, 0.9397], ["H", "8f", 0.1734, 0.2776, 0.3966], ["H", "8f", 0.1946, 0.2816, 0.0377], ["H", "8f", 0.2102, -0.0005, 0.9925], ["Te", "8f", 0.0404, 0.3294, 0.6403], ["Cl", "8f", 0.2047, 0.3926, 0.7583]], "relaxed_in": "r²SCAN+rVV10", "starting_structure": "a measured one from the Crystallography Open Database"}, "ground_state": {"method": "r²SCAN+rVV10", "program": "dft", "energy_above_hull_meV_per_atom": 191, "band_gap_eV": 2.23, "band_gap_with_spin_orbit_eV": 2.23, "magnetic_order": "none"}, "notes_on_the_results": {"notes": ["The remaining notes are on the crystal's structure and ground state.", "Its volume ends 6% smaller than in the measured structure from which it began. The calculation leaves out thermal and zero-point expansion."]}, "run_times": {"this_property": ["HSE06 single point with band energies (60 atoms, 15 k-points, bands at 5 k-points): 43 s on 32 vCPUs (Intel Xeon).", "HSE06 single point with band energies (60 atoms, 9 k-points, bands at 2 k-points): 28 s on 16 vCPUs (Intel Xeon).", "HSE06+SOC single point with band energies (60 atoms, 9 k-points, bands at 2 k-points): 2.3 min on 32 vCPUs (Intel Xeon).", "Together these used 1.8 vCPU-hours."]}}